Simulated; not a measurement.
{"material": "ZrO2 with Sr on 3.12% of the cation sites and Mo on 3.12% of the cation sites, stress-free", "series": ["Fluorite oxides with 1 Sr on cation sites and 1 Mo on cation sites, in a cell of 32 formula units, stress-free: the host changes", "ZrO2 with 1 X on cation sites and 1 Mo on cation sites, in a cell of 32 formula units, stress-free: the element X changes", "ZrO2 with n Sr on cation sites and n Mo on cation sites, in a cell of 32 formula units, stress-free: the number n changes"], "method": "Plane-wave PAW DFT in our DFT code, with static nuclei, in a neutral periodic cell of 32 formula units, Zr30SrMoO64. Structures were searched with the learned potential PET-MAD, which also proposed the steps, and relaxed on r²SCAN+rVV10's forces at the k-point (¼, ¼, ¼). Values in r²SCAN, PBEsol and LDA are each relaxed again in that functional, on its own lattice, and HSE06's are single points on the r²SCAN+rVV10 structures. Energies, gaps and charges are taken on four k-points that include Γ, after a search for lower electronic states, which also tries spin in the main method, and in the others if the gap is narrow. A gap is between the last filled and the first empty level there, a defect's included. The smooth cutoff is centred at 570 eV, or 510 eV in HSE06. The cell's edges are free and its angles held. The polar phase's long axis is a, its polar and spacer layers alternate along b, and its polar axis is c. Space groups are those of the pure oxides. The starting state was tested for a plateau by relaxing its atoms further, towards 0.001 eV/Å, and then its cell if they moved, and any fall of over 0.5 meV per formula unit was kept. The reversed states and any minimum on a route weren't tested so. The cations are in one fixed quasi-random arrangement. Coordinations are Hoppe's effective ones, with their weighted bond lengths. The dopants' and vacancies' sites aren't searched again in the reversed state, so it can differ in energy. Uniform reversal is a climbing elastic band on which the rows of anions along c are held in step, as is the ions' net shift along a and b. The atoms are otherwise free. A barrier is its top over the starting state. That top wasn't tested for a second unstable direction, so a lower way may lie beside it. The polarisation is half the charge that a reversal moves along c, by Berry phases. Those phases, and the images' and the reversed state's energies, are at (¼, ¼, ¼). The steepest slope is the field along c at which the band's own path would run downhill throughout. Nothing is relaxed in a field, so it only estimates the intrinsic coercive field. Real films switch by nuclei and moving walls, at lower fields. The free path holds no atoms, and its barrier depends on the cell's size. It was searched with PET-MAD, on which its way between the saddles rests. The other methods have only the saddle that is highest in the main one.", "known_errors": ["The checks against measurements give mean differences, for r²SCAN+rVV10 unless another method is named. Our marks were set beforehand. A value's is in brackets, and changes between compositions or stresses have to be within 50% of their size, with 80% going the right way.", "The polarisation by the tetragonal route, against spontaneous ones inferred from Y-doped HfO2 films: 12% off on 3 values (mark 20%). This met our marks.", "That polarisation, against √3 times the remanent one of (111) HfO2 films with Ce, Y or Zr: 2.1 times as large on 5 values (mark 20%); the changes are 46% off; 2 of 2 go the right way. This missed our marks. A remanent value counts only the part of a film that is polar and switches.", "The steepest slope of a uniform reversal's energy against its polarisation, on the route where it's least, against the coercive fields along c of (111) HfO2 films with Ce, Y or Zr: 7.7 times as large on 5 values (mark 50%). This missed our marks. Films switch by nuclei and moving walls.", "Barriers have no measured values. Other dopants weren't checked, nor the effects of vacancies or strain.", "VASP's r²SCAN+rVV10 differs by 4% on 22 barriers (of 74 meV per formula unit on average).", "In undoped crystals, on 24 barriers (of 106 meV per formula unit on average), the differences from the RPA are 5% for r²SCAN+rVV10, 7% for r²SCAN, 5% for PBEsol, 9% for LDA and 12% for HSE06.", "The free path is searched twice, the second time harder, and the lower sound one is kept. ", "Our DFT code warns that the Berry phases' mesh is coarse, but 2×2×4 k-points changed 15 polarisations by 0.3% at most.", "Another quasi-random arrangement of the dopants changed 48 uniform barriers by 11% on average, and 37 meV per formula unit at most."], "doubts": ["Some of these results are doubtful; see the notes after them."], "starting_state": {"r²SCAN+rVV10": {"a_b_c_A": [5.286, 5.074, 5.099], "volume_per_cation_site_A3": 34.19, "by_element": {"Sr": {"coordination": 6.8, "bond_A": 2.389, "bader_charge_e": 1.59}, "Zr": {"coordination": 6.6, "bond_A": 2.144, "bader_charge_e": 2.69}, "Mo": {"coordination": 5.8, "bond_A": 1.953, "bader_charge_e": 2.85}, "O": {"coordination": 3.3, "bond_A": 2.134, "bader_charge_e": -1.33}}, "mean_anion_shifts_from_fluorite_A": {"tetragonal_along_a": 0.361, "polar_along_c": 0.281, "antipolar_along_c": 0.276}}, "gap_eV": {"r²SCAN+rVV10": 2.15, "HSE06": 3.13}}, "uniform_reversal": {"by the tetragonal structure": {"motion": "The threefold oxygens go back through their fluorite sites, and the same layers end polar.", "barrier_meV_per_formula_unit": {"r²SCAN+rVV10": 25.5, "r²SCAN": 22.7, "PBEsol": 26.8, "HSE06": 20.6}, "polarisation_uC_per_cm2": {"r²SCAN+rVV10": 52.0, "r²SCAN": 48.3, "PBEsol": 52.8, "LDA": 55.7}, "steepest_slope_as_a_field_there_and_back_MV_per_cm": {"r²SCAN+rVV10": [7.3, 7.3], "r²SCAN": [6.8, 6.3], "PBEsol": [7.6, 7.2], "LDA": [8.4, 9.2]}, "reversed_state's_energy_meV_per_formula_unit": {"r²SCAN+rVV10": -7.7, "r²SCAN": -7.8, "PBEsol": -6.8, "LDA": -6.7}, "r²SCAN+rVV10": {"tetragonal_minimum": "yes", "anions'_mean_travel_against_the_cations_A": 0.564, "effective_charge_of_an_anion_over_that_travel_e": -1.97, "images": {"charge_switched_uC_per_cm2": [0.0, 8.1, 15.9, 25.9, 32.9, 41.9, 51.9, 62.2, 70.6, 76.8, 87.8, 96.1, 104.1], "energy_meV_per_formula_unit": [0.0, 5.5, 17.2, 25.5, 21.4, 8.4, -0.5, 6.5, 14.8, 17.0, 9.4, -2.7, -7.7], "largest_force_left_eV_per_A": 0.06}}, "top": {"r²SCAN+rVV10": {"a_b_c_A": [5.281, 5.101, 5.109], "volume_per_cation_site_A3": 34.41, "by_element": {"Sr": {"coordination": 7.5, "bond_A": 2.418, "bader_charge_e": 1.59}, "Zr": {"coordination": 6.2, "bond_A": 2.133, "bader_charge_e": 2.69}, "Mo": {"coordination": 4.4, "bond_A": 1.843, "bader_charge_e": 2.84}, "O": {"coordination": 3.0, "bond_A": 2.119, "bader_charge_e": -1.33}}, "mean_anion_shifts_from_fluorite_A": {"tetragonal_along_a": 0.32, "polar_along_c": 0.135, "antipolar_along_c": 0.119}}, "gap_eV": {"r²SCAN+rVV10": 2.48, "HSE06": 3.46}}}, "with the layers changing roles": {"motion": "The spacer layers turn polar as the polar ones turn into spacers. Halfway is the Pbcn structure, or the tetragonal one where the antipolar shift vanishes.", "barrier_meV_per_formula_unit": {"r²SCAN+rVV10": 27.1, "r²SCAN": 23.5, "PBEsol": 28.1, "LDA": 27.8, "HSE06": 23.2}, "polarisation_uC_per_cm2": {"r²SCAN+rVV10": 52.0, "r²SCAN": 47.0, "PBEsol": 52.7, "LDA": 55.6}, "steepest_slope_as_a_field_there_and_back_MV_per_cm": {"r²SCAN+rVV10": [7.2, 6.7], "r²SCAN": [6.4, 6.1], "PBEsol": [7.5, 7.0], "LDA": [8.3, 8.0]}, "reversed_state's_energy_meV_per_formula_unit": {"r²SCAN+rVV10": 0.9, "r²SCAN": 0.1, "PBEsol": 0.7, "LDA": 0.3}, "antipolar_shift_near_halfway_A": {"r²SCAN+rVV10": 0.01, "r²SCAN": 0.03, "PBEsol": 0.01, "LDA": 0.01}, "r²SCAN+rVV10": {"anions'_mean_travel_against_the_cations_A": 0.563, "effective_charge_of_an_anion_over_that_travel_e": -1.97, "images": {"charge_switched_uC_per_cm2": [0.0, 8.8, 18.1, 27.8, 34.2, 41.8, 47.1, 53.2, 54.6, 66.2, 76.9, 92.8, 104.0], "energy_meV_per_formula_unit": [0.0, 6.8, 20.5, 27.1, 24.9, 18.5, 14.1, 12.6, 14.2, 22.3, 25.6, 11.6, 0.9], "largest_force_left_eV_per_A": 0.07}}, "top": {"r²SCAN+rVV10": {"a_b_c_A": [5.28, 5.102, 5.103], "volume_per_cation_site_A3": 34.37, "by_element": {"Sr": {"coordination": 7.5, "bond_A": 2.421, "bader_charge_e": 1.59}, "Zr": {"coordination": 6.2, "bond_A": 2.133, "bader_charge_e": 2.69}, "Mo": {"coordination": 4.6, "bond_A": 1.864, "bader_charge_e": 2.85}, "O": {"coordination": 3.1, "bond_A": 2.122, "bader_charge_e": -1.33}}, "mean_anion_shifts_from_fluorite_A": {"tetragonal_along_a": 0.317, "polar_along_c": 0.124, "antipolar_along_c": 0.112}}, "gap_eV": {"r²SCAN+rVV10": 2.44, "HSE06": 3.42}}}, "across the cation planes": {"motion": "The threefold oxygens go on through a plane of cations, by the Pbcm structure. That moves charge the opposite way to the other two routes.", "barrier_meV_per_formula_unit": {"r²SCAN+rVV10": 123.1, "r²SCAN": 137.2, "PBEsol": 126.7, "LDA": 123.4, "HSE06": 155.0}, "polarisation_uC_per_cm2": {"r²SCAN+rVV10": 67.5, "r²SCAN": 71.7, "PBEsol": 67.4, "LDA": 66.4}, "steepest_slope_as_a_field_there_and_back_MV_per_cm": {"r²SCAN+rVV10": [13.7, 14.5], "r²SCAN": [14.8, 14.6], "PBEsol": [14.4, 15.6], "LDA": [14.5, 15.9]}, "reversed_state's_energy_meV_per_formula_unit": {"r²SCAN+rVV10": 1.0, "r²SCAN": 0.1, "PBEsol": 0.8, "LDA": 0.5}, "r²SCAN+rVV10": {"anions'_mean_travel_against_the_cations_A": 0.712, "effective_charge_of_an_anion_over_that_travel_e": -2.02, "images": {"charge_switched_uC_per_cm2": [0.0, 8.2, 18.9, 32.9, 49.9, 68.9, 86.7, 102.4, 115.7, 126.5, 135.0], "energy_meV_per_formula_unit": [0.0, 6.8, 30.9, 71.4, 108.4, 122.9, 109.4, 73.3, 32.7, 7.9, 1.0], "largest_force_left_eV_per_A": 0.05}}, "top": {"r²SCAN+rVV10": {"a_b_c_A": [5.297, 5.01, 5.028], "volume_per_cation_site_A3": 33.36, "by_element": {"Sr": {"coordination": 6.9, "bond_A": 2.414, "bader_charge_e": 1.58}, "Zr": {"coordination": 6.2, "bond_A": 2.131, "bader_charge_e": 2.67}, "Mo": {"coordination": 5.6, "bond_A": 1.921, "bader_charge_e": 2.84}, "O": {"coordination": 3.0, "bond_A": 2.111, "bader_charge_e": -1.32}}, "mean_anion_shifts_from_fluorite_A": {"tetragonal_along_a": 0.373, "polar_along_c": 0.635, "antipolar_along_c": 0.633}}, "gap_eV": {"r²SCAN+rVV10": 2.16, "HSE06": 3.15}}}}, "easiest_uniform_route": {"r²SCAN+rVV10": "by the tetragonal structure or with the layers changing roles (within 2 meV)", "r²SCAN": "by the tetragonal structure or with the layers changing roles (within 2 meV)", "PBEsol": "by the tetragonal structure or with the layers changing roles (within 2 meV)", "HSE06": "by the tetragonal structure"}, "lowest_free_path_found": {"search": "PET-MAD relaxed 14 paths, towards 3 reversed states. The one that was kept, by its r²SCAN+rVV10 top, began as the route by the tetragonal structure, taken as a moving front. It has 2 high summits in PET-MAD, of which r²SCAN+rVV10 refined 1.", "barrier_meV_per_formula_unit": {"r²SCAN+rVV10": 14.8, "r²SCAN": 11.5, "PBEsol": 15.7, "LDA": 16.0, "HSE06": 8.5}, "r²SCAN+rVV10": {"barrier_eV_per_cell": 0.47, "barrier_over_the_lowest_uniform_one": 0.58, "rows_of_oxygen_at_the_top": {"under a fifth of the way": 4, "on their way": 4, "over four fifths of the way": 0}}, "top": {"r²SCAN+rVV10": {"a_b_c_A": [5.289, 5.095, 5.112], "volume_per_cation_site_A3": 34.44, "by_element": {"Sr": {"coordination": 7.5, "bond_A": 2.427, "bader_charge_e": 1.59}, "Zr": {"coordination": 6.3, "bond_A": 2.136, "bader_charge_e": 2.69}, "Mo": {"coordination": 4.9, "bond_A": 1.872, "bader_charge_e": 2.86}, "O": {"coordination": 3.1, "bond_A": 2.123, "bader_charge_e": -1.33}}, "mean_anion_shifts_from_fluorite_A": {"tetragonal_along_a": 0.335, "polar_along_c": 0.165, "antipolar_along_c": 0.16}}, "gap_eV": {"r²SCAN+rVV10": 2.6, "HSE06": 3.61}}}, "changes": {"from": "ZrO2, stress-free", "the barrier to uniform reversal by the tetragonal structure, in meV per formula unit": {"r²SCAN+rVV10": -16.7, "r²SCAN": -18.1, "PBEsol": -14.7, "HSE06": -20.5, "methods_agree_on_the_sign": "yes"}, "the barrier to uniform reversal with the layers changing roles, in meV per formula unit": "Not compared, as the two cases' bands pass by different structures halfway.", "the barrier to uniform reversal across the cation planes, in meV per formula unit": {"r²SCAN+rVV10": -6.0, "r²SCAN": -5.2, "PBEsol": -8.1, "LDA": -7.3, "HSE06": -8.8, "methods_agree_on_the_sign": "yes"}, "the barrier on the lowest free path found, in meV per formula unit": {"r²SCAN+rVV10": -27.4, "r²SCAN": -29.3, "PBEsol": -25.9, "LDA": -22.3, "HSE06": -32.4, "methods_agree_on_the_sign": "yes", "note": "The two paths differ in kind, as only one has its rows in step at its top."}, "the polarisation that reverses by the tetragonal structure, in μC/cm²": {"r²SCAN+rVV10": -1.7, "r²SCAN": -3.4, "PBEsol": -1.7, "LDA": -0.7, "methods_agree_on_the_sign": "yes"}, "the polarisation that reverses across the cation planes, in μC/cm²": {"r²SCAN+rVV10": 1.0, "r²SCAN": 3.9, "PBEsol": 1.2, "LDA": 0.3, "methods_agree_on_the_sign": "too close to tell"}}, "r²SCAN+rVV10_structure_at_the_top_by_the_tetragonal_structure": {"cell_A": [[10.563, 0.0, 0.0], [0.0, 10.203, 0.0], [0.0, 0.0, 10.218]], "fractional_positions": {"Sr": "0.0050 0.0003 0.0142", "Zr": "0.0089 0.0056 0.5117; 0.9887 0.2476 0.2596; 0.9964 0.2470 0.7596; 0.0017 0.5023 0.0097; 0.9994 0.5069 0.5161; 0.9906 0.7490 0.2640; 0.9962 0.7486 0.7659; 0.2395 0.0081 0.2574; 0.2419 0.0010 0.7577; 0.2570 0.2408 0.9981; 0.2622 0.2388 0.5110; 0.2423 0.5010 0.7593; 0.2658 0.7529 0.0116; 0.2544 0.7455 0.5098; 0.5051 0.0052 0.0113; 0.5114 0.9982 0.5065; 0.4988 0.2454 0.2639; 0.4928 0.2423 0.7594; 0.5107 0.5103 0.0048; 0.5142 0.4963 0.5093; 0.5006 0.7527 0.2537; 0.4879 0.7421 0.7530; 0.7435 0.0115 0.2544; 0.7443 0.9998 0.7649; 0.7575 0.2469 0.0059; 0.7628 0.2440 0.5135; 0.7398 0.5068 0.2589; 0.7424 0.5066 0.7603; 0.7609 0.7516 0.0079; 0.7573 0.7518 0.5115", "Mo": "0.2327 0.5004 0.2620", "O": "0.1477 0.1469 0.1449; 0.1056 0.1409 0.3894; 0.1488 0.1264 0.6318; 0.1234 0.1476 0.8767; 0.0773 0.4001 0.1671; 0.1712 0.3957 0.3946; 0.0909 0.3828 0.6443; 0.1631 0.3966 0.9097; 0.1605 0.6208 0.1506; 0.0992 0.6355 0.3950; 0.1453 0.6310 0.6428; 0.1021 0.6385 0.9009; 0.1119 0.8676 0.1721; 0.1727 0.9009 0.4210; 0.0839 0.8896 0.6612; 0.1709 0.8805 0.8987; 0.3931 0.1381 0.1317; 0.3597 0.1074 0.3857; 0.3972 0.1133 0.6324; 0.3603 0.1085 0.8843; 0.3211 0.3853 0.1695; 0.4184 0.3476 0.4196; 0.3334 0.3514 0.6664; 0.4146 0.3551 0.9167; 0.4055 0.6341 0.1257; 0.3370 0.5998 0.3697; 0.3940 0.6107 0.6252; 0.3550 0.6140 0.8811; 0.3525 0.8808 0.1528; 0.4181 0.8411 0.4166; 0.3334 0.8519 0.6619; 0.4190 0.8526 0.9110; 0.6388 0.1384 0.1350; 0.6080 0.1297 0.3844; 0.6474 0.1295 0.6353; 0.6033 0.1373 0.8876; 0.5725 0.3986 0.1640; 0.6668 0.3847 0.4071; 0.5870 0.3877 0.6613; 0.6644 0.3965 0.9115; 0.6497 0.6358 0.1337; 0.5954 0.6269 0.3812; 0.6450 0.6303 0.6321; 0.6064 0.6395 0.8818; 0.5945 0.8946 0.1585; 0.6639 0.8874 0.4037; 0.5855 0.8857 0.6577; 0.6599 0.8989 0.9155; 0.8777 0.1325 0.1465; 0.8565 0.1122 0.3921; 0.9010 0.1243 0.6348; 0.8499 0.1270 0.8763; 0.8313 0.3720 0.1517; 0.9177 0.3594 0.4105; 0.8391 0.3678 0.6559; 0.9169 0.3572 0.9084; 0.9007 0.6231 0.1391; 0.8478 0.6148 0.3918; 0.8952 0.6217 0.6425; 0.8529 0.6072 0.8942; 0.8419 0.8644 0.1606; 0.9187 0.8567 0.4129; 0.8361 0.8695 0.6486; 0.8915 0.8527 0.8897"}}, "notes_on_the_results": {"doubts": ["On the free path HSE06 has only a point at the r²SCAN+rVV10 top, and is much lower there. Its own top may lie elsewhere on that path and be higher."]}, "run_times": ["tighter r²SCAN+rVV10 relaxations of the phases in our DFT code, 12 runs (96 atoms): 52 to 74 s each on 8 vCPUs (AMD EPYC 9755, Intel Xeon 6975P-C).", "one route's r²SCAN+rVV10 relaxations and elastic bands in our DFT code, with starts and steps from PET-MAD, 3 runs (96 atoms): 858 to 1,557 s each on 8 vCPUs (AMD EPYC 9755).", "a search for paths with PET-MAD, and its r²SCAN+rVV10 saddles in our DFT code, 2 runs (96 atoms): 959 to 1,443 s each on 16 vCPUs (AMD EPYC 9755, Intel Xeon 6975P-C).", "r²SCAN+rVV10 single points in our DFT code, with a search for lower electronic states and Bader charges (96 atoms): 1,598 s on 8 vCPUs (AMD EPYC 9755).", "the phases, bands and saddle relaxed again in r²SCAN, in our DFT code, with steps from PET-MAD (96 atoms): 3,083 s on 8 vCPUs (AMD EPYC 9755).", "tighter r²SCAN relaxations of the phases in our DFT code (96 atoms): 191 s on 8 vCPUs (AMD EPYC 9755).", "r²SCAN single points in our DFT code, with a search for lower electronic states (96 atoms): 605 s on 8 vCPUs (AMD EPYC 9755).", "the phases, bands and saddle relaxed again in PBEsol, in our DFT code, with steps from PET-MAD (96 atoms): 1,257 s on 8 vCPUs (AMD EPYC 9755).", "tighter PBEsol relaxations of the phases in our DFT code (96 atoms): 177 s on 8 vCPUs (AMD EPYC 9755).", "PBEsol single points in our DFT code, with a search for lower electronic states (96 atoms): 155 s on 8 vCPUs (AMD EPYC 9755).", "the phases, bands and saddle relaxed again in LDA, in our DFT code, with steps from PET-MAD (96 atoms): 1,695 s on 8 vCPUs (AMD EPYC 9755).", "tighter LDA relaxations of the phases in our DFT code (96 atoms): 114 s on 8 vCPUs (AMD EPYC 9755).", "LDA single points in our DFT code, with a search for lower electronic states (96 atoms): 155 s on 8 vCPUs (AMD EPYC 9755).", "HSE06 single points in our DFT code, with a search for lower electronic states (96 atoms): 58 s on one H100.", "r²SCAN+rVV10 single points in our DFT code, with a search for lower electronic states and Berry phases (96 atoms): 2,175 s on 8 vCPUs (Intel Xeon 6975P-C).", "r²SCAN single points in our DFT code, with a search for lower electronic states and Berry phases (96 atoms): 1,934 s on 8 vCPUs (AMD EPYC 9755).", "PBEsol single points in our DFT code, with a search for lower electronic states and Berry phases (96 atoms): 511 s on 8 vCPUs (AMD EPYC 9755).", "LDA single points in our DFT code, with a search for lower electronic states and Berry phases (96 atoms): 470 s on 8 vCPUs (AMD EPYC 9755).", "r²SCAN+rVV10 single points in our DFT code, with a search for lower electronic states, 2 runs (96 atoms): 174 to 191 s each on 8 vCPUs (AMD EPYC 9755)."]}